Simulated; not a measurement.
{"step": "CH2OH* → CH2* + OH*", "face": "MnP-type RhSi(011)", "about": "Part of a network of reactions for the thermal atomic layer deposition of RhSi on itself. The slab was cut from the crystal at rev-vdW-DF2's lattice (a = 5.570, b = 3.107, c = 6.393 Å), and is 7.0 Å thick, with its lowest 50% of atoms held and Si outermost. In rev-vdW-DF2 it had the lowest surface energy of 38 endings of 9 low-index faces that aren't polar, each in its smallest cell, at chemical potentials midway between those of the film's equilibria with its two neighbouring solids. In rev-vdW-DF2's tests of this slab with Cl, CO and an adatom, a finer k-mesh than the energies' moved an energy of adsorption by up to 0.02 eV (1.2%), and more held layers by 0.05 eV (3.8%), where the percentages are of those energies' mean size. The film is taken to be this form of the crystal, though it may grow in another, or be amorphous.", "method": "Plane-wave PAW DFT in our DFT code. rev-vdW-DF2 made the structures and vibrations, from starts that learned potentials proposed, and r²SCAN+rVV10, optB88-vdW and RPBE are single points on those structures. optB88-vdW is close kin to rev-vdW-DF2, so their agreement shows little, and RPBE has no dispersion, so it binds large fragments too weakly. A star marks what is adsorbed. Each fragment is alone in its cell on a clean face, where a film that grows is crowded and rough. Energies are electronic, with no zero-point energy unless they say so. The slab is Rh48Si48, with its lowest 48 atoms held, in a cell of 1.58 nm² by 25 Å, with a dipole correction. Its k-mesh is 2×2 shifted for structures and 2×2 shifted for energies, which are extrapolated from a Gaussian smearing of 0.2 eV. Each energy had a search for lower electronic states. rev-vdW-DF2's also tested for a magnet, and the other methods have spin only where it found one. Wavenumbers are with the slab held still, so by the reduced mass the stretch of a bond to one of its atoms is too low, by up to about half where that atom is much the lighter. Reactants and products are each at their lowest found, and apart, from runs that aren't among those timed here. Atoms count as bonded within 1.22 times the sum of their covalent radii plus 0.1 Å, and hollows of different stacking aren't told apart.", "search": "The learned potential PET-MAD began 18 scans and 40 guesses with the bonds half made, and refined the lowest, which it also tried at 24 other places. Another learned potential climbed from 32 copies of the lowest tops. DFT tried 4 of the lowest paths, and a lower one may exist. Moves between sites and conformers are taken to be faster than the step. One calculator jumped between all these structures, which is the likely cause of any warning on its trajectory's energy.", "known_errors": ["Against 15 barriers of small molecules on Ru, Rh, Ir and NiAl, derived from measurements (three are those of functionals that match molecular beams, one of them RPBE), the mean absolute error was 0.41 eV (46% of the mean size) in rev-vdW-DF2, 0.50 (55%) in r²SCAN+rVV10, 0.35 (39%) in optB88-vdW and 0.16 (18%) in RPBE. On average rev-vdW-DF2 put the 7 from the gas 0.56 eV (77%) too low, the 5 splittings on the surface 0.29 eV (31%) too low and the 3 recombinations 0.28 eV (22%) too high. In rev-vdW-DF2, 29 differences between them of over 0.2 eV (0.87 on average) were 58% off, and 86% had the right sign. So rev-vdW-DF2 missed our pass mark (0.2 eV and 25%, with differences under 50% off and 85% right in sign). RPBE met it. Trends between faces are barely tested. No measured case had a halogen, a precursor or a large ligand, or was on Mo or a silicide.", "A random 162 steps were searched again on PET-MAD alone, about three times as hard and from another seed. In rev-vdW-DF2 its top was over 0.1 eV lower (about 14% of a typical barrier) in 24, and that much higher in 11. Only 10 of the lower ones were converged saddles that lead to the products, and those were at most 0.5 eV lower.", "As a test of the program alone, VASP made r²SCAN+rVV10 single points on the same structures for 1099 steps of smaller fragments without spin. Its barriers differed from our DFT code's by a mean 0.004 eV (0.6% of their mean size), and by at most 0.03."], "outcome": "The top is a saddle that was converged on DFT's forces, with a negative curvature along its mode. DFT relaxations from its two sides gave the structures before and after it. Those could stop at 0.05 eV/Å, so either may be a shelf and no true minimum.", "top_above_the_reactants_eV": {"rev-vdW-DF2": 0.4, "r²SCAN+rVV10": 0.39, "optB88-vdW": 0.43, "RPBE": 0.69, "range": "0.30 eV, 63% of their mean size (0.04 eV without RPBE)"}, "reaction_energy_eV": {"rev-vdW-DF2": -1.18, "r²SCAN+rVV10": -1.32, "optB88-vdW": -1.2, "RPBE": -1.02, "range": "0.30 eV, 25% of their mean size (0.14 eV without RPBE)", "signs": "agree"}, "rates": {"about": "By transition-state theory, at kT/h over the highest in free energy of the top and the two sides, with no tunnelling, diffusion or count of equivalent paths. Where two fragments meet, a constant is per site, and is to be multiplied by both coverages. The adsorbate's atoms vibrate harmonically on a rigid slab, with imaginary modes and those under 50 cm⁻¹ raised to that, which understates the entropy of what is loosely bound.", "°C": [200, 300, 400], "forward": {"rev-vdW-DF2_zero_point_change_to_the_top_eV": -0.05, "rev-vdW-DF2_prefactor_over_the_top_at_300_°C_per_s": "8.6e+11", "log10_rate_constant_per_s": {"rev-vdW-DF2": [8.2, 8.8, 9.3], "r²SCAN+rVV10": [8.3, 9.0, 9.4], "optB88-vdW": [7.9, 8.6, 9.1], "RPBE": [5.1, 6.3, 7.2], "range": [3.2, 2.7, 2.2], "range_without_RPBE": [0.4, 0.4, 0.3]}}, "backward": {"rev-vdW-DF2_zero_point_change_to_the_top_eV": 0.01, "rev-vdW-DF2_prefactor_over_the_top_at_300_°C_per_s": "3.1e+12", "log10_rate_constant_per_s": {"rev-vdW-DF2": [-4.5, -1.5, 0.6], "r²SCAN+rVV10": [-5.8, -2.6, -0.4], "optB88-vdW": [-4.9, -1.9, 0.2], "RPBE": [-5.9, -2.7, -0.4], "range": [1.4, 1.2, 1.0], "range_without_RPBE": [1.3, 1.1, 1.0]}}}, "in_rev-vdW-DF2": {"apart": {"CH2OH*": "C to 1 Si", "CH2*": "C to 1 Rh and 1 Si", "OH*": "O to 1 Si"}, "along_the_path": {"before": {"eV_against_the_top_on_the_structures_mesh": -0.17, "parting_C1–O4_Å": 1.54, "bonded": "C to 1 Rh; O to 1 Si"}, "top": {"eV_against_the_top_on_the_structures_mesh": 0.0, "parting_C1–O4_Å": 1.91, "bonded": "C to 1 Rh; O to 1 Si"}, "after": {"eV_against_the_top_on_the_structures_mesh": -1.09, "parting_C1–O4_Å": 3.13, "bonded": "C to 2 Rh; O to 1 Si"}}, "at_the_top": {"bonds_to_the_slab_Å": {"C1–Rh(s)": [2.01], "O4–Si(s)": [1.77]}, "own_bonds_Å": {"C1–H2": 1.1, "C1–H3": 1.09, "O4–H5": 0.98}, "bader_charge_e": -0.57, "bader_charges_e": {"C1": -0.05, "H2": 0.05, "H3": 0.07, "O4": -1.2, "H5": 0.57}, "work_function_eV": {"clean": 4.84, "with_it": 4.46}, "d_band_centre_of_the_bonded_atoms_when_clean_eV": -2.06, "largest_move_of_a_slab_atom_Å": 0.23, "wavenumbers_cm-1": "332i 136 159 201 484 510 625 707 859 903 1073 1338 2942 3067 3584", "structure_Å": "C1 0.00 0.00 1.26; H2 -1.07 -0.14 1.50; H3 0.54 0.53 2.06; O4 0.43 -1.76 1.86; H5 -0.32 -2.18 2.33; Rh(s) 0.77 0.05 -0.59; Si(s) 0.60 -2.27 0.17"}}, "run_times": ["a search for a fragment's poses with the learned potential PET-MAD (101 atoms): 244 s on 16 vCPUs (AMD EPYC).", "a search for a step's saddles with the learned potential PET-MAD (101 atoms): 1,131 s on 16 vCPUs (AMD EPYC).", "rev-vdW-DF2 search for a saddle and its ends in our DFT code, with the learned potential PET-MAD choosing the steps, 2 runs (101 atoms): 799 to 1,023 s each on 16 vCPUs (AMD EPYC).", "rev-vdW-DF2 relaxation of a slab in our DFT code (96 atoms): 34 s on 16 vCPUs (AMD EPYC).", "rev-vdW-DF2 single point on a slab in our DFT code, with a search for lower electronic states, 3 runs (96 to 101 atoms): 30 to 1,160 s each on 16 vCPUs (AMD EPYC, Intel Xeon).", "r²SCAN+rVV10 single point on a slab in our DFT code, with a search for lower electronic states, 2 runs (96 to 101 atoms): 138 to 176 s each on 16 vCPUs (AMD EPYC).", "optB88-vdW single point on a slab in our DFT code, with a search for lower electronic states, 2 runs (96 to 101 atoms): 26 to 39 s each on 16 vCPUs (AMD EPYC).", "RPBE single point on a slab in our DFT code, with a search for lower electronic states, 2 runs (96 to 101 atoms): 19 to 25 s each on 16 vCPUs (AMD EPYC).", "searches for saddles and their ends with a learned potential, and not DFT (101 atoms): 19 s on one shared H100.", "rev-vdW-DF2 force constants of an adsorbate by finite differences in our DFT code (101 atoms): 710 s on 16 vCPUs (AMD EPYC)."]}